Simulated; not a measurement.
{"formula": "Ca3GaP", "space_group": "Pnma", "property": "Bader charges", "method": {"name": "r²SCAN+rVV10, with Bader's analysis of the density", "program": "our DFT code", "known_error": "In our tests on over 100 crystals, our DFT code's and VASP's mean charges of an element differed by 0.01 e in the median, and by about 0.3 e at most, in perchlorates, where our DFT code's match a calculation with all the electrons."}, "notes": ["Sites are numbered by element in the order of the structure's list, and are given only where an element's atoms differ by 0.05 e or more.", "A Bader charge is not an oxidation state: in a salt it's usually smaller, and in an alloy it also counts how the atoms share the space.", "Our own script averages the atoms' charges, and gives any maximum of the density on a bond between two like atoms of a non-metal or metalloid to those atoms.", "Electrons between the atoms, as in an electride, count as an atom's unless the density has a maximum there."], "values": {"mean_charges_e": {"Ca": 1.35, "Ga": -1.89, "P": -2.15}, "charges_of_unlike_sites_e": {"Ca1": 1.37, "Ca2": 1.3, "Ca3": 1.36}, "mean_basin_volumes_Å3": {"Ca": 16.0, "Ga": 47.4, "P": 41.0}}, "structure": {"cell": {"a": 7.284, "b": 4.407, "c": 16.977}, "sites": [["Ca", "4c", 0.0188, 0.25, 0.0991], ["Ca", "4c", 0.1594, 0.25, 0.7079], ["Ca", "4c", 0.364, 0.25, 0.9448], ["Ga", "4c", 0.1425, 0.25, 0.2962], ["P", "4c", 0.2676, 0.25, 0.5406]], "relaxed_in": "r²SCAN+rVV10", "starting_structure": "a calculated one from the Open Quantum Materials Database"}, "ground_state": {"method": "r²SCAN+rVV10", "program": "our DFT code", "energy_above_hull_meV_per_atom": 86, "magnetic_order": "none"}, "run_times": {"this_property": ["Our DFT code, r²SCAN+rVV10 single point with Bader charges (20 atoms, 160 k-points): 39 s on 16 vCPUs (Intel Xeon)."]}}